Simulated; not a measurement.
{"formula": "Sr2Ru3O10", "space_group": "P-1", "property": "Mössbauer parameters", "of": {"nucleus": "99Ru"}, "method": {"name": "r²SCAN", "program": "dft", "known_error": "In our tests its isomer shifts missed 11 measured ones by 0.06 mm/s on average, of a range of 1.9."}, "notes": ["The parameters are for atoms at rest. Velocities are for the γ ray of 89.4 keV. The coupling is eQVzz, for the excited level's tabulated quadrupole moment Q of +231 mb (Stone, IAEA, INDC(NDS)-0833, 2021). A site's number counts its element's sites in the structure's order.", "The hyperfine field rests on the calculated magnetic order, leaves out its orbital and dipolar parts, which can be as large, and isn't given as a value. In our tests on two oxides, with parallel spins, it was 0.9 and 2.9 times the measured one.", "The isomer shift is against Ru metal, from the density at the nucleus by a straight line that is fitted to the measured shifts of 11 sites. Four of those are complex ions, which we calculated in salts of our own choice. We haven't compared this nucleus's calculated couplings with measured ones.", "The gradients are those of the magnetic state, whose order, uneven filling of the orbitals or slight distortion can give a site a gradient or an asymmetry that the structure's symmetry forbids.", "The gradient at Ru depends on how its open d shell is filled, which spin–orbit coupling, left out here, can change. In our tests on four salts of Fe with nearly degenerate d orbitals, the splittings were mostly 1.6 to 3 times too large.", "Where the asymmetry is near 1, the signs and Vzz's axis say little.", "The remaining notes are on the crystal's structure and ground state.", "r²SCAN can choose the wrong magnetic order, or give one to a crystal that really has none."], "caution": "The crystal's structure or ground state is in some doubt; see the notes after the results.", "structure": {"cell": {"a": 5.69, "b": 7.698, "c": 9.467, "alpha": 69.17, "beta": 73.08, "gamma": 89.65}, "sites": [["Sr", "2i", 0.1117, 0.7286, 0.2799], ["Sr", "2i", 0.2124, 0.3031, 0.0789], ["Ru", "2i", 0.2641, 0.0022, 0.4993], ["Ru", "2i", 0.3165, 0.9743, 0.8676], ["Ru", "2i", 0.4098, 0.5181, 0.6687], ["O", "1a", 0, 0, 0], ["O", "1d", 0.5, 0, 0], ["O", "2i", 0.0139, 0.1659, 0.4668], ["O", "2i", 0.1217, 0.5369, 0.7961], ["O", "2i", 0.1485, 0.9702, 0.721], ["O", "2i", 0.2798, 0.721, 0.9685], ["O", "2i", 0.2841, 0.5067, 0.5036], ["O", "2i", 0.36, 0.0271, 0.2772], ["O", "2i", 0.3601, 0.2571, 0.7726], ["O", "2i", 0.3705, 0.4599, 0.2363], ["O", "2i", 0.4774, 0.8, 0.5481]], "relaxed_in": "r²SCAN", "starting_structure": "a calculated one from the Alexandria database"}, "values": {"sites": {"Ru1": {"isomer_shift_mm_per_s": 0.02, "quadrupole_coupling_mm_per_s": -0.45, "Vzz_1e21_V_per_m2": -5.76, "asymmetry": 0.78, "Vzz_axis": "towards a neighbouring O", "contact_hyperfine_field_T": null}, "Ru2": {"isomer_shift_mm_per_s": 0.09, "quadrupole_coupling_mm_per_s": 0.18, "Vzz_1e21_V_per_m2": 2.31, "asymmetry": 0.84, "Vzz_axis": "at 85° to its shortest bond (to O)", "contact_hyperfine_field_T": null}, "Ru3": {"isomer_shift_mm_per_s": 0.31, "quadrupole_coupling_mm_per_s": 0.58, "Vzz_1e21_V_per_m2": 7.45, "asymmetry": 0.37, "Vzz_axis": "at 23° to its shortest bond (to O)", "contact_hyperfine_field_T": null}}, "mean_isomer_shift_mm_per_s": 0.14}, "ground_state": {"method": "r²SCAN", "program": "dft", "energy_above_hull_meV_per_atom": 47, "magnetic_order": "antiferromagnetic"}, "notes_on_the_results": {"notes": ["At Ru1 the calculation gives a contact hyperfine field of size 39.5 T.", "At Ru2 the calculation gives a contact hyperfine field of size 40.4 T.", "At Ru3 the calculation gives a contact hyperfine field of size 27.3 T.", "By Löwdin's projections, Ru1's d orbitals hold 6.06 electrons, and dxy + dx²−y² − (dxz + dyz)/2 − dz² is −0.04, with z along the axis of Vzz; Ru2's d orbitals hold 6.01 electrons, and dxy + dx²−y² − (dxz + dyz)/2 − dz² is −0.01, with z along the axis of Vzz; Ru3's d orbitals hold 5.93 electrons, and dxy + dx²−y² − (dxz + dyz)/2 − dz² is +0.13, with z along the axis of Vzz. These counts move charge from anions to cations, so they compare only between sites with like neighbours, and to about 0.03 electron. A positive imbalance makes Vzz more positive, but uneven p orbitals, which aren't counted, often outweigh it.", "The remaining notes are on the crystal's structure and ground state.", "The crystal's relaxation began in space group C2/m with 30 atoms in the primitive cell, and didn't keep that symmetry.", "Without a U, the gap in r²SCAN of a compound with moments on an open d shell can be several times too narrow.", "The ground state leaves out spin–orbit coupling, which is strong on Ru, and can change or remove the moments, and with them the order and any gap."]}, "run_times": {"this_property": ["r²SCAN single point with electric field gradients (30 atoms, 324 k-points, spin-polarised): 6.5 min on 16 vCPUs (AMD EPYC).", "r²SCAN single point (30 atoms, 324 k-points, spin-polarised): 8.7 min on 16 vCPUs (AMD EPYC).", "Together these used 4.1 vCPU-hours."]}}